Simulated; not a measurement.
{"material": "amorphous Si₇₂Ge₂₈ oxide", "family": "silicate glasses and oxynitrides", "design": {"base": "Si", "second": "Ge", "second_percent": 28, "third": null, "third_percent": 0, "fourth": null, "fourth_percent": 0, "nitrogen": 0}, "nominal_atomic_percent": {"Ge": 9.33, "O": 66.67, "Si": 24.0}, "method": "The learned potential PET-MAD-S 1.6 cooled 6 melts of about 100 atoms (starting temperature 4200 to 4500 K) at 93 to 98 K/ps, with its pressure corrected to DFT's, to 45% of their starting temperature, and then to 300 K in a few ps. r²SCAN+rVV10 then relaxed each glass's atoms and volume at 0 K. Springs kept the hot anions from pairing. So fast a quench leaves more disorder than a real glass has, and the composition may really crystallise or unmix. VASP then calculated the cells in r²SCAN+rVV10 at one k-point, without spin. A cell counts as relaxed if no force is over 0.15 eV/Å. A learned potential proposes how the ions follow a strain or a field, and directions in which it slides are pinned. That can leave one cell's modulus a fifth too high. The moduli are Voigt's averages, an upper bound. Neighbours are counted within 1.32 times the cation's usual distance to its three nearest anions, and their means are over the cations. The mean bond length averages each kind of bond's median. The formation energy is from the elements' crystals and molecules, whose runs had their own cutoff and k-meshes, with no correction. The electrons' responses are plain r²SCAN's. The spectrum is of independent electrons on a finer mesh, with the empty bands raised by HSE06's shift. Tauc's line is fitted where α is 30,000 to 100,000 per cm, and no gap is given where it ends well below the cells' lowest transitions. The index is at 633 nm, from ε∞ in a finite field, with that spectrum's dispersion.", "check_against_measurements": {"summary": "Against measurements on dense films and bulk glasses of oxides and oxynitrides, this method's mean error, and its root-mean-square error in a change, were: density 1% low and 5% (45 cases); Young's modulus 18% low and 21% (29 cases); index 1% high and 3% (34 cases); dielectric constant κ 3% low and 37% (76 cases); Tauc gap 13% low and 23% (31 cases, and 1 with no value). Over amorphous materials of all sorts, they were 1% high and 2% for 50 bond lengths, and 1% high and 13% for 53 coordination numbers. No formation energy or thermal conductivity was compared.", "properties": {"density": {"bar": "met", "least_change_taken_as_resolved": "12%"}, "Young's modulus": {"bar": "missed, with an error in a change of 21% (23% among films), against a bar of 11% and 64% for predicting no change", "least_change_taken_as_resolved": "26%"}, "refractive index": {"bar": "missed, with an error in a change of 4.1% among films, against a bar of 3.5% and 19% for predicting no change", "least_change_taken_as_resolved": "7%"}, "dielectric constant κ": {"bar": "missed, with an error in a change of 37% (45% among films), against a bar of 15% and 90% for predicting no change", "least_change_taken_as_resolved": "57%"}, "Tauc gap": {"bar": "missed, with an error in a change of 23%, against a bar of 9% and 39% for predicting no change", "least_change_taken_as_resolved": "26%"}, "mean bond length": {"bar": "missed, with an error in a change of 2.7% among films, against a bar of 2% and 22% for predicting no change", "least_change_taken_as_resolved": "4%"}, "mean coordination number": {"bar": "missed, with an error in a change of 13% (15% among films), against a bar of 10% and 69% for predicting no change", "least_change_taken_as_resolved": "17%"}}}, "density_g_per_cm3": {"mean": 2.692, "standard_error": 0.053, "cells": 6}, "youngs_modulus_gpa": {"mean": 65.829, "standard_error": 2.172, "cells": 6}, "refractive_index": {"mean": 1.517, "standard_error": 0.011, "cells": 4}, "static_dielectric_constant": {"mean": 4.376, "standard_error": 0.149, "cells": 4}, "tauc_gap_ev": {"mean": 6.073, "standard_error": 0.207, "cells": 4}, "mean_coordination": {"mean": 4.01, "standard_error": 0.006, "cells": 6}, "mean_bond_length_angstrom": {"mean": 1.657, "standard_error": 0.001, "cells": 6}, "formation_energy_ev_per_atom": {"mean": -2.623, "standard_error": 0.005, "cells": 6}, "reuss_lower_bound_on_youngs_modulus_gpa": 57.978, "neighbours": {"Ge": {"O": {"number": 4.018, "median_distance_angstrom": 1.746}}, "O": {"Ge": {"number": 0.562, "median_distance_angstrom": 1.746}, "Si": {"number": 1.442, "median_distance_angstrom": 1.622}}, "Si": {"O": {"number": 4.007, "median_distance_angstrom": 1.622}}}, "spectrum": {"note": "Near and below the gap it includes the defect states that so fast a quench leaves.", "photon_energy_ev": [5.1, 5.6, 6.1, 6.6, 7.1, 7.6, 8.1, 8.6, 9.1], "epsilon_2": [0.0, 0.001, 0.013, 0.051, 0.225, 0.42, 0.636, 0.66, 0.656]}, "notes_on_the_results": {"remarks": ["HSE06's highest filled and lowest empty levels at Γ, which may be a defect's, lie 5.18, 6.46, 5.42, 6.20 eV apart in the cells. It puts the six levels on each side of the gap 1.35 eV further apart, on average, than r²SCAN does.", "Tauc's line is fitted to the cells' mean r²SCAN spectrum of independent electrons, raised by that much, where α is 30,000 to 100,000 cm⁻¹. α first reaches 10,000 cm⁻¹ at 6.60 eV and 100,000 cm⁻¹ at 7.70 eV.", "The cells' own indices are 1.528, 1.498, 1.499, 1.544, and those cells' mean density is 2.705 g/cm³."]}, "run_times": ["melt and quench on the learned potential PET-MAD-S 1.6 (with VASP's single points, to correct its pressure), 6 runs (99 to 102 atoms): 7,422 to 16,449 s each on 4 vCPUs (AMD EPYC, Intel Xeon).", "r²SCAN+rVV10 relaxation in VASP, 6 runs (99 to 102 atoms): 571 to 1,143 s each on 16 vCPUs (AMD EPYC, Intel Xeon).", "r²SCAN response to a field in VASP, 4 runs (99 to 102 atoms): 835 to 2,663 s each on 16 vCPUs (AMD EPYC, Intel Xeon).", "r²SCAN response to a field in VASP (again, by damped steps, as the Born charges had missed their sum rule), 2 runs (99 atoms): 1,159 to 2,741 s each on 16 vCPUs (Intel Xeon).", "r²SCAN+rVV10 force constants in VASP, 4 runs (99 to 102 atoms): 839 to 1,893 s each on 16 vCPUs (AMD EPYC, Intel Xeon).", "r²SCAN+rVV10 elastic constants in VASP, 6 runs (99 to 102 atoms): 1,676 to 4,188 s each on 16 vCPUs (AMD EPYC, Intel Xeon).", "HSE06 levels in VASP, 4 runs (99 to 102 atoms): 164 to 266 s each on 16 vCPUs (AMD EPYC).", "r²SCAN optical spectrum in VASP, 4 runs (99 to 102 atoms): 563 to 1,052 s each on 16 vCPUs (AMD EPYC)."]}